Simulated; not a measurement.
{"formula": "Ag3NbTe4", "space_group": "P-43m", "property": "band gap under pressure", "method": {"name": "r²SCAN+rVV10, from cells of slightly less and more volume with the shape and atoms relaxed, at 0 K", "program": "dft", "known_error": "In our tests of r²SCAN on nine mostly stiff crystals without moments, the gap's dE/d ln V was on average 1.0 eV from the measured one and its dE/dP 7 meV per GPa, though a soft crystal's error per GPa can be many times that."}, "notes": ["The slopes leave out spin–orbit coupling, which can change them.", "The remaining notes are on the crystal's structure and ground state.", "r²SCAN+rVV10 puts Cu's and Ag's filled d levels too high, so such a compound's gap is typically 0.6 to 1.1 eV too narrow, and can close."], "caution": "Some of these results are doubtful; see the notes after them.", "structure": {"cell": {"a": 6.336}, "sites": [["Ag", "3c", 0, 0.5, 0.5], ["Nb", "1b", 0.5, 0.5, 0.5], ["Te", "4e", 0.2533, 0.2533, 0.2533]], "relaxed_in": "r²SCAN+rVV10", "starting_structure": "a calculated one, made by putting other elements into a structure from the Materials Project or the Crystallography Open Database and relaxing it with the learned potential PET-OMat"}, "values": {"gap_slope_with_pressure_meV_per_GPa": -23.5, "gap_slope_with_log_volume_eV": 0.55, "least_direct_gap_slope_with_log_volume_eV": 0.17, "hydrostatic_bulk_modulus_GPa": 23.4}, "ground_state": {"method": "r²SCAN+rVV10", "program": "dft", "energy_above_hull_meV_per_atom": 9, "band_gap_eV": 1.18, "band_gap_with_spin_orbit_eV": 1.09, "magnetic_order": "none"}, "notes_on_the_results": {"notes": ["With 2% less and more volume (steps of 0.02 in ln V), and the shape and atoms relaxed, the pressure changes by +0.48 and −0.45 GPa, which is a bulk modulus of 23.4 GPa.", "The r²SCAN+rVV10 gap changes by −13 meV when squeezed and by +9 meV when stretched, so dE/d ln V is 0.55 eV and dE/dP is −23.5 meV per GPa.", "The least direct gap changes by −5 meV when squeezed and by +1 meV when stretched, so its dE/d ln V is 0.17 eV and its dE/dP is −7.1 meV per GPa. The two sides differ, so that slope is rough.", "A slope of under 1 eV in the volume is within the method's error, so even its sign is unsure."]}, "run_times": {"this_property": ["r²SCAN+rVV10 relaxation in a fixed cell, 3 runs (8 atoms, 256 k-points): from 9 s (1 step) to 13 s (3 steps) on 16 vCPUs (AMD EPYC), summing to 34 s.", "r²SCAN+rVV10 single point with band energies, 3 runs (8 atoms, bands at 27 k-points): from 13 s (32 k-points) to 18 s (54 k-points) on 4 vCPUs (AMD EPYC), summing to 46 s.", "Together these used 12 vCPU-minutes."]}}